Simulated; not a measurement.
{"subject": "Segregation of Cl in place of Ni to the metastable form of the coincidence interface of Si-terminated NiSi2(111) with N-terminated TiN(111)", "series": ["Guests in place of Ni at the metastable form of the coincidence interface of Si-terminated NiSi2(111) with N-terminated TiN(111), in which the guest changes", "Cl in place of Ni at the interfaces of NiSi2 (fluorite), in which the other material or the faces that meet changes"], "method": "Plane-wave PAW r²SCAN, at a cutoff of 510 eV, with no spin–orbit coupling, zero-point energy or entropy. The periodic cell has 192 sites and one guest for every 0.88 nm² of the interface, 10.1 Å from its images. Its size is fixed, and its second interface, whose atoms are held, is 16.1 Å away across the NiSi2. The learned potential PET-MAD proposed forms at the interface from 66 starts. r²SCAN relaxed 6 of those forms, mostly the likeliest to be lowest. The perfect crystal, in a cell of 96 sites, was searched likewise. Throughout, the perfect crystal included, the guest replaces one Ni atom. It may prefer another sort of site, which isn't compared here. A guest beside a vacancy wasn't tried, and a large one may lie lower there. Nor was it tried on the sites of the TiN or inside that, where it may lie lower. Relaxations ran to 0.015 eV/Å, looser than the program's default, on 4 k-points with a Gaussian smearing of 0.25 eV. Each energy is a single point on 27 k-points, at a smearing of 0.15 eV, with a search for lower electronic states, extrapolated to no smearing. In those the program solves a few k-points and interpolates to the rest, which isn't its default, and the search's trials take a coarser mesh. The other cells' meshes are about as dense. The other methods are such single points on r²SCAN's lowest structures, scaled to their own volume of NiSi2: PBEsol (480 eV, lengths × 1.0007) and RPBE (480 eV, lengths × 1.0174). Neighbours are an element's atoms up to 1.25 times as far as its nearest. A segregation energy is a form's energy less that of the guest's lowest form in the perfect crystal, so a negative one means that the interface binds it. Whether the guest would dissolve or precipitate isn't tested.", "known_errors": "In our tests on 6 cases at interfaces, twice the area moved the lowest segregation energy by 0.04 eV on average (8% of the mean size, and at most 0.11 eV), and the change in the work of separation by 0.07 eV on average (8% of the mean size, and at most 0.18 eV). Harder searches on other potentials found a form over 0.05 eV lower, in the bulk or at the interface, in none of 20 random cases, and on the faces in 4 of 20. None of those tests had a compound wire or SiO2. ", "lab_check": "Too few measurements could be compared to pass or fail our segregation energies at interfaces. Against the only one, a loosely measured enthalpy at Al's interface with Al₂O₃, r²SCAN bound the guest too weakly, by 57% of the measured size.", "clean_interface": {"method": "r²SCAN", "surface_cells_of_wire_and_partner": [7, 12], "angle_between_their_shortest_lattice_vectors_deg": 10.9, "wire_strain_percent": 0, "partner_principal_strains_percent": [-2.8, -2.8], "wire_thickness_A": 16.1, "partner_thickness_A": 8.8, "wire_atoms_in_a_full_layer": 21, "wire_atoms_added_at_the_interface": 3, "wires_outer_layers": [{"atoms": 4, "spacing_from_the_partners_first_layer_A": 0.84}, {"atoms": 20, "spacing_from_the_partners_first_layer_A": 2.89}], "pairs_across_the_interface": {"Ni-N": {"shortest_A": 2.85}, "Ni-Ti": {"shortest_A": 3.93}, "Si-N": {"shortest_A": 1.74, "within_2.18_A": {"pairs_per_nm2": 18.2, "mean_A": 1.81}}, "Si-Ti": {"shortest_A": 2.69, "within_3.25_A": {"pairs_per_nm2": 15.9, "mean_A": 2.83}}}, "a_layer_of_the_wire": "It has 3 planes, over which its values are means. The outermost plane is 1.34 Å from the partner's first layer.", "parted_face": "The faces keep the interface's own arrangement or number of atoms, so they aren't both perfect.", "work_of_adhesion_against_a_perfect_face_J_m2": 2.2, "work_of_parting_one_layer_within_the_wire_J_m2": 2.13, "found_by": "learned potentials' searches over translations and the number of the wire's formula units, with the lowest forms relaxed in r²SCAN. The orientation and termination were chosen, and the interface was kept sharp."}, "doubts": ["Some of these results are doubtful; see the notes after them."], "in_the_perfect_crystal": [{"form": "in place of Ni", "r²SCAN": {"site_without_the_guest": {"neighbours": "8 Si at a mean 2.33 Å", "Voronoi_volume_A3": 11.0}, "guest_off_that_site_A": 1.21, "guest_to_neighbours_A": {"Si": [2.15, 2.15, 2.44, 2.44]}, "guest_Voronoi_volume_A3": 15.1, "largest_move_of_the_host_A": 0.54, "guest_Bader_charge_e": -1.11}}], "at_the_interface": [{"form": "off its site, 1.6 Å from the plane, with one Ni site (the roomiest) left empty 1.7 Å away", "such_places_per_nm2": 1.14, "r²SCAN": {"site_without_the_guest": {"neighbours": "6 Si at a mean 2.31 Å and 3 N at a mean 3.36 Å", "Voronoi_volume_A3": 13.1}, "guest_off_that_site_A": 1.71, "guest_to_neighbours_A": {"Si": [2.13], "Ni": [2.41], "N": [2.85, 3.04, 3.07]}, "guest_Voronoi_volume_A3": 18.5, "largest_move_of_the_host_A": 2.25, "guest_Bader_charge_e": -0.76, "segregation_energy_eV": -4.3}}, {"form": "off its site, 1.6 Å from the plane, with one Ni site left empty 2.0 Å away", "such_places_per_nm2": 1.14, "r²SCAN": {"site_without_the_guest": {"neighbours": "4 Si at a mean 2.23 Å and 3 Ni at a mean 2.41 Å", "Voronoi_volume_A3": 12.0}, "guest_off_that_site_A": 1.99, "guest_to_neighbours_A": {"Si": [2.11, 2.41], "N": [2.56, 3.03, 3.08]}, "guest_Voronoi_volume_A3": 16.7, "largest_move_of_the_host_A": 1.45, "guest_Bader_charge_e": -0.84, "segregation_energy_eV": -3.82}}, {"form": "in place of Ni, 1.7 Å from the plane", "such_places_per_nm2": 1.14, "r²SCAN": {"site_without_the_guest": {"neighbours": "6 Si at a mean 2.30 Å, 1 Ni at a mean 2.45 Å and 3 N at a mean 3.37 Å", "Voronoi_volume_A3": 12.4}, "guest_off_that_site_A": 0.9, "guest_to_neighbours_A": {"Si": [2.18, 2.28, 2.51], "N": [2.75, 2.9, 2.92], "Ni": [2.87, 3.32, 3.35]}, "guest_Voronoi_volume_A3": 16.6, "largest_move_of_the_host_A": 0.6, "guest_Bader_charge_e": -0.9, "segregation_energy_eV": -3.76}}, {"form": "in place of Ni, 1.4 Å from the plane", "such_places_per_nm2": 1.14, "r²SCAN": {"site_without_the_guest": {"neighbours": "7 Si at a mean 2.42 Å, 1 Ni at a mean 2.36 Å and 1 N at a mean 2.85 Å", "Voronoi_volume_A3": 12.3}, "guest_off_that_site_A": 1.09, "guest_to_neighbours_A": {"Si": [2.15, 2.34], "N": [2.58, 2.96, 3.08]}, "guest_Voronoi_volume_A3": 16.3, "largest_move_of_the_host_A": 0.49, "guest_Bader_charge_e": -0.85, "segregation_energy_eV": -3.6}}, {"form": "in place of Ni, 1.8 Å from the plane", "such_places_per_nm2": 1.14, "r²SCAN": {"site_without_the_guest": {"neighbours": "7 Si at a mean 2.35 Å and 1 Ni at a mean 2.41 Å", "Voronoi_volume_A3": 11.4}, "guest_off_that_site_A": 1.26, "guest_to_neighbours_A": {"Si": [2.13, 2.46], "N": [2.88, 3.05, 3.1], "Ni": [2.92, 3.23, 3.24, 3.56]}, "guest_Voronoi_volume_A3": 18.2, "largest_move_of_the_host_A": 1.92, "guest_Bader_charge_e": -0.83, "segregation_energy_eV": -3.55}}, {"form": "off its site, 1.7 Å from the plane, with one Ni site (the tightest) left empty 1.8 Å away", "such_places_per_nm2": 1.14, "r²SCAN": {"site_without_the_guest": {"neighbours": "7 Si at a mean 2.27 Å", "Voronoi_volume_A3": 11.3}, "guest_off_that_site_A": 1.82, "guest_to_neighbours_A": {"Si": [2.13], "Ni": [2.33], "N": [2.77, 2.97, 3.14]}, "guest_Voronoi_volume_A3": 17.2, "largest_move_of_the_host_A": 1.75, "guest_Bader_charge_e": -0.76, "segregation_energy_eV": -3.16}}], "lowest_form": {"segregation_energy_eV": {"r²SCAN": -4.3, "PBEsol": -4.09, "RPBE": -3.8}, "agreement": "The methods agree on the sign. In r²SCAN, PBEsol and RPBE the interface binds the guest. They span 0.50 eV, or 12% of the largest."}, "cohesion": {"method": "The cell is parted between its two materials by 13 Å of vacuum, with a dipole correction, and relaxed. The change in the work of separation is the guest's energy on the faces less that in its lowest form at the interface (Rice and Wang's measure), so a positive one strengthens it and a negative one embrittles it. This is ideal brittle parting, with no plasticity, and it matters only as far as the guest gathers there. r²SCAN relaxed 5 of the potential's forms on the faces. The two materials stay joined at the cell's second interface.", "lab_check": "This sort missed its lab check, of the sign of a guest's effect on adhesion. With the guest in the lowest form that counted on either face, r²SCAN (in some cases r²SCAN+rVV10) had the right sign in 12 of 13 cases where it lowers a measured adhesion, and in 6 of 11 where it raises one (3 of 11 before we found values on oxides' faces unsound, and stopped counting them). With the guest kept on the wire's face those were 9 of 13 and 9 of 11. Most of the measurements are loose, and a bare face can be far more reactive than a real one.", "doubts": ["Some of these results are doubtful; see the notes after them."], "with_the_guest_on_the_face_of_the_wire": {"form": "0.5 Å beyond the outermost plane of the face of NiSi2, with one Ni site left empty 3.0 Å away", "r²SCAN": {"site_without_the_guest": {"neighbours": "7 Si at a mean 2.32 Å"}, "guest_off_that_site_A": 2.97, "guest_to_neighbours_A": {"Si": [2.09]}, "largest_move_of_the_host_A": 0.3, "guest_Bader_charge_e": -0.77, "change_in_work_function_eV": 0.12, "segregation_energy_eV": -5.47}, "change_in_work_of_separation_eV_per_guest": {"r²SCAN": -1.17, "PBEsol": -0.67, "RPBE": -1.17}, "at_this_coverage": {"r²SCAN": {"J_m2": -0.21, "percent_of_the_clean_work": -8.2}}, "agreement": "The methods agree on the sign. In r²SCAN, PBEsol and RPBE it lowers the work of this parting, which may not be the easiest. They span 0.50 eV, or 43% of the largest."}, "with_the_guest_on_the_face_of_the_other_material": "No form there counted, so there's no value, though that parting may be the easier one.", "notes_on_the_results": {"doubts": ["Relaxed again without the guest, the host of the form on the NiSi2 ends in another form, 0.24 eV below the clean parted cell in r²SCAN. The guest's energies there count from that host. If it takes that form only once the guest has gone, they're too high by as much.", "A form on the faces that relaxed about 2.2 eV lower isn't counted, since in it the guest and another defect lie apart.", "The clean NiSi2 parts more easily within itself, so this isn't where the joint would break, and its own atoms may also gain by staying on the other face.", "So its faces are metastable, and the value of a guest that disturbs them is unsure by up to about 1.4 eV."]}}, "structure": {"about": "The lowest form at the interface, relaxed in r²SCAN, in Å, from the guest outwards. The interface is normal to z.", "cell": [[9.52, 3.298, 0.0], [-7.616, 6.596, 0.0], [-0.098, -0.269, 24.873]], "atoms": "Cl 0.00 0.00 0.00; Si 1.15 -1.20 -1.33; Ni -0.98 -2.14 -0.52; Si -0.83 2.42 -1.25; N 1.54 0.42 2.36; N -1.62 0.99 2.38; N -0.43 -1.80 2.44; Si 2.69 -0.63 1.40; Ni -2.78 1.36 -0.66; Si -2.69 -0.95 -1.39; Si 0.68 -2.77 1.49; Si 1.18 1.32 -2.81; Si -3.06 0.61 1.46; Ni 1.11 -3.34 -0.53; Si -0.77 -2.04 -2.83; Si 0.80 3.49 0.46; Ti 0.10 1.58 3.27; Ni 3.11 -1.84 -0.55; Si 2.90 2.09 -1.38; N 2.23 -2.16 2.32; Ni 1.15 -0.87 -3.60; Ti 1.05 -1.09 3.63; N 0.52 3.25 2.19; Ti -1.72 -0.68 3.51; Si -2.62 1.30 -2.91; N -3.46 -1.02 2.29; Si -2.65 -3.39 0.52; Ni -0.70 2.39 -3.66; Si -0.73 0.21 -4.44; Si -2.66 3.64 0.45; Si -0.86 -4.27 -1.26; Ni -2.62 -0.90 -3.72; Si 3.14 -1.94 -2.87; Si -4.67 0.16 -0.41; N 4.14 0.10 2.27; N -0.22 0.00 4.74; Ti 2.93 1.11 3.65; N 3.42 2.77 2.31; N 0.60 -4.38 2.33; Ti -2.71 2.24 3.55; Ti -0.92 -3.40 3.56; Si 4.59 1.66 1.44; Ni 4.93 1.23 -0.68; N -4.38 1.53 2.33; Si 4.96 -0.90 -1.31; Si -4.55 2.57 -1.29; Si 3.06 0.19 -4.45; Ni 3.10 2.38 -3.78; Si 1.15 -3.08 -4.39; N 1.66 2.19 4.75; N 2.68 -0.58 4.79; N -1.12 2.71 4.69; Ti 1.95 3.81 3.56; Ti 3.98 -1.70 3.54; N 0.75 -2.80 4.81; Ni -0.76 -4.19 -3.69; N -2.13 -2.26 4.78; Ti 2.09 -3.83 3.68; N -3.03 0.51 4.82; Si 1.19 3.50 -4.43; Si 4.98 1.28 -2.94; Ti -4.64 -0.02 3.76; Si -2.64 -3.09 -4.46; Si 1.16 -0.87 -5.95; Ti 1.37 0.54 5.98; Si -5.93 1.06 1.45; Si -2.61 3.49 -4.43; Ti -1.48 1.06 5.98; N 5.11 -2.82 2.24; Ti -0.53 -1.70 6.00; Ni 5.00 -0.90 -3.75; Ni -4.55 2.44 -3.66; Si -4.54 0.23 -4.40; Si -0.72 2.42 -5.97; Si -2.63 -0.87 -6.00; Ni -0.71 0.23 -6.78; N 4.56 1.60 4.83; Ti 2.37 -2.23 6.02; Ti 0.44 3.27 6.01; Ti 5.85 0.47 3.57; Ni -6.81 0.88 -0.62; N 3.66 -3.32 4.81; Ti -3.40 -1.16 6.06; Ni 6.77 -2.03 -0.64; Si -6.47 1.27 -2.85; Si 3.07 2.41 -6.03; Si -0.75 -4.17 -5.99; N 1.06 -1.13 7.18; N 5.52 -1.15 4.75; Ti 4.25 0.00 6.03; N 7.05 -0.48 2.27; Ti 3.30 2.75 6.06; N 0.14 1.66 7.25; Ni 3.06 0.19 -6.79; N -1.79 -0.56 7.23; Ni 1.15 -3.05 -6.75; Ti 0.45 -4.45 6.04; Ti -4.30 1.62 6.07; Si 6.85 -2.00 -2.87; N -5.93 1.09 4.83; Ni 1.17 3.54 -6.78; Si 1.18 1.34 -7.55; Si -0.75 -1.97 -7.55; Si 4.98 -0.89 -6.02; Ti 6.76 -2.24 3.36; Si -4.56 2.43 -5.97; Ni -2.65 -3.07 -6.79; N 2.99 1.06 7.25; N -0.89 -3.33 7.27; Ni -2.63 3.50 -6.76; N -2.70 2.17 7.28; Si -2.64 1.31 -7.52; Ni -4.54 0.23 -6.72; Si 3.08 -2.00 -7.54; Ti -0.10 0.01 8.39; Ti 5.20 -2.79 6.03; N 3.96 -1.73 7.27; N 2.00 -3.89 7.26; N 2.00 3.83 7.30; N -4.64 -0.03 7.30; Ti 2.64 -0.70 8.41; Ti 0.66 -2.71 8.42; Ti 1.80 2.16 8.55; Ti -3.00 0.55 8.52; Ti -1.10 2.67 8.58; Ti -2.15 -2.14 8.54; Si 4.96 1.34 -7.52; Si -0.71 0.23 -9.11; Ti 7.09 -0.60 6.03; N 5.82 0.49 7.30; Si 3.07 0.21 -9.11; Si 1.16 -3.05 -9.09; N 1.51 0.47 9.58; N -0.54 -1.55 9.58; N 8.34 -1.70 4.77; Ti 4.56 1.55 8.55; Si 1.19 3.54 -9.10; N -1.34 0.98 9.71; Ti 3.56 -3.42 8.55; Si -2.65 -3.05 -9.11; Si -6.43 1.33 -7.50; Ti -1.14 -4.91 8.61; Ni 1.21 1.36 -9.87; Ni -0.77 -1.95 -9.87; Si -2.63 3.50 -9.09; N 2.24 -2.32 9.59; Si -4.54 0.24 -9.04; N 0.52 3.27 9.64; N 6.78 -2.24 7.33; Ni -2.65 1.28 -9.81; Ti 5.44 -1.16 8.61; Si 6.88 -1.97 -7.54; N -3.44 -1.04 9.80; Ti -5.97 1.10 8.54; Ni 3.09 -2.02 -9.86; N 4.10 -0.10 9.74; N 0.44 -4.27 9.75; Si 1.18 -0.87 -10.59; N -4.36 1.51 9.80; Si -0.75 2.38 -10.56; Si -0.84 -0.32 10.88; Ni 4.95 1.37 -9.81; Si -2.67 -0.88 -10.71; Si 2.71 0.13 10.88; N 5.16 -2.88 9.64; Si -0.68 -4.16 -10.57; Si 3.08 2.48 -10.71; Si 1.35 -3.19 10.89; N -6.12 -0.57 9.81; Si -4.64 -0.03 10.68; Si 4.95 -0.82 -10.57; Ni -6.40 1.34 -9.80; Si 0.92 3.25 11.32; Si -4.51 2.40 -10.71; N 7.04 -0.50 9.65; Si -2.67 3.40 11.32; Si -2.64 -3.45 11.32; Ni 1.08 -1.13 12.08; Ni 6.88 -1.96 -9.87; Ni -2.79 -1.17 11.86; Ni -0.91 2.14 12.12; Si 1.13 1.34 -12.25; Ni 2.97 2.24 11.86; Si -0.71 -1.99 -12.26; Si -2.65 1.25 -12.17; Si 3.10 -1.93 -12.25; Ni -4.57 2.13 11.86; Ni -0.75 -4.49 12.10; Ni 4.90 -1.04 12.10; Si 4.92 1.39 -12.17; Si -6.36 1.36 -12.17; Si 6.89 -1.96 -12.20"}, "notes_on_the_results": {"doubts": ["The clean interface is only metastable. "]}, "run_times": ["relaxations with the learned potential PET-MAD, which propose the guest's sites, 3 runs (96 to 192 atoms): 83 to 598 s each on 16 vCPUs (Intel Xeon).", "r²SCAN relaxation, 16 runs (96 to 192 atoms): 94 to 2,945 s each on 8 vCPUs (AMD EPYC, Intel Xeon).", "r²SCAN single point, with a search for lower electronic states, in the DFT code, 2 runs (96 atoms): 442 to 1,111 s each on 8 vCPUs (AMD EPYC, Intel Xeon).", "PBEsol stresses of the perfect crystal, for its lattice, in the DFT code (3 atoms): 6 s on 16 vCPUs (AMD EPYC).", "PBEsol single point, with a search for lower electronic states, in the DFT code, 2 runs (96 atoms): 231 to 351 s each on 8 vCPUs (AMD EPYC, Intel Xeon).", "RPBE stresses of the perfect crystal, for its lattice, in the DFT code (3 atoms): 6 s on 16 vCPUs (AMD EPYC).", "RPBE single point, with a search for lower electronic states, in the DFT code, 2 runs (96 atoms): 277 to 1,039 s each on 8 vCPUs (AMD EPYC, Intel Xeon).", "r²SCAN single point, with a search for lower electronic states, in the DFT code, 2 runs (192 atoms): 939 to 1,168 s each on 16 vCPUs (AMD EPYC).", "r²SCAN single point, with a search for lower electronic states, in the DFT code, 9 runs (192 atoms): 47 to 81 s each on one H100.", "PBEsol single point, with a search for lower electronic states, in the DFT code, 4 runs (192 atoms): 33 to 55 s each on one H100.", "PBEsol single point, with a search for lower electronic states, in the DFT code, 2 runs (192 atoms): 480 to 879 s each on 16 vCPUs (AMD EPYC, Intel Xeon).", "RPBE single point, with a search for lower electronic states, in the DFT code, 4 runs (192 atoms): 26 to 39 s each on one H100.", "RPBE single point, with a search for lower electronic states, in the DFT code, 2 runs (192 atoms): 628 to 935 s each on 16 vCPUs (AMD EPYC).", "r²SCAN relaxation (192 atoms): 388 s on 16 vCPUs (AMD EPYC).", "r²SCAN relaxation, 9 runs (192 atoms): 16 to 53 s each on one H100."]}